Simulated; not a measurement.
{"formula": "CsPt(SO4)2", "space_group": "P-1", "property": "effective masses", "method": {"name": "r²SCAN without spin–orbit coupling or phonons, as the bare bands' conductivity masses, averaged over each edge's carriers at 300 K", "program": "The DFT code and BoltzTraP2 26.3.1"}, "notes": ["A carrier's mass is the harmonic mean over directions.", "The distance to the next band is the least at one k-point, among the states within 0.1 eV of the edge.", "Spin–orbit coupling on its heavy atoms can change the masses markedly.", "The moments are held in their order, which a real crystal may have lost at 300 K. Another order, even of nearly the same energy, can halve or double a heavy mass.", "Values are capped at 50 mₑ. A heavier mass is only rough, and the interpolation's noise can make it far too light.", "The remaining notes are on the crystal's structure and ground state.", "With spin–orbit coupling a gap in r²SCAN is usually too narrow, so it needn't be nearer the real one than the gap without.", "The magnetic orders were compared without spin–orbit coupling, which is strong on Pt, and can change which is lowest.", "r²SCAN can choose the wrong magnetic order, or give one to a crystal that really has none."], "caution": "Some of these results are doubtful; see the notes after them.", "values": {"electron_mass_mₑ": 8.3, "electron_masses_by_direction_mₑ": {"along a": 2.9, "at 17° from c": "over 50", "at 17° from the normal to the ac plane": "over 50"}, "electron_density_of_states_mass_mₑ": 10, "effective_density_of_conduction_states_at_300_K_per_cm3": 8.4e+20, "distance_to_the_next_conduction_band_of_its_spin_eV": 2.86, "hole_mass_mₑ": 5.5, "hole_masses_by_direction_mₑ": {"at 5° from a": 2.1, "at 12° from the normal to the ac plane": 15, "normal to the ab plane": "over 50"}, "hole_density_of_states_mass_mₑ": 6.5, "effective_density_of_valence_states_at_300_K_per_cm3": 4.1e+20, "distance_to_the_next_valence_band_of_its_spin_eV": 0.13}, "structure": {"cell": {"a": 4.226, "b": 5.225, "c": 9.146, "alpha": 78.33, "beta": 89.81, "gamma": 76.07}, "sites": [["Cs", "1a", 0, 0, 0], ["Pt", "1g", 0, 0.5, 0.5], ["S", "2i", 0.461, 0.6189, 0.7276], ["O", "2i", 0.2121, 0.7255, 0.5934], ["O", "2i", 0.2454, 0.5805, 0.3218], ["O", "2i", 0.3317, 0.4602, 0.85], ["O", "2i", 0.4439, 0.1499, 0.2423]], "relaxed_in": "r²SCAN", "starting_structure": "a calculated one from the Open Quantum Materials Database"}, "ground_state": {"method": "r²SCAN", "program": "dft", "energy_above_hull_meV_per_atom": 4, "magnetic_order": "antiferromagnetic"}, "notes_on_the_results": {"notes": ["Electrons: 2.94 mₑ along a, 68 at 17° from c and 130 at 17° from the normal to the ac plane, with a harmonic mean of 8.27. Their density-of-states mass, with all bands and valleys, is 10.4 mₑ. At the edge's own wavevector, the next band of its spin lies 3.00 eV higher. Among the states within 0.1 eV of the edge, that vertical distance falls to about 2.86 eV.", "Holes: 2.11 mₑ at 5° from a, 15.4 at 12° from the normal to the ac plane and 100 normal to the ab plane, with a harmonic mean of 5.46. Their density-of-states mass, with all bands and valleys, is 6.49 mₑ. At the edge's own wavevector, the next band of its spin lies 0.23 eV lower. Among the states within 0.1 eV of the edge, that vertical distance falls to about 0.13 eV.", "The gap of these bands, 0.53 eV, is well under HSE06's, 1.73, but HSE06 can overstate the gaps of such compounds, so either may be the nearer.", "The real crystal may be a metal, without these band edges.", "The magnetic cell is twice as large as the crystal's primitive cell. That folds the bands, so the next band can be the same one, brought from another wavevector.", "The remaining notes are on the crystal's structure and ground state.", "Without a U, the gap in r²SCAN of a compound with moments on an open d shell can be several times too narrow."], "on_the_method": {"known_error": "We have no test on magnets or on bands as narrow as its electrons' and holes', whose masses depend strongly on the functional, and whose real carriers often hop as small polarons."}}, "run_times": {"this_property": ["r²SCAN single point with band energies, 5 runs (24 atoms, 120 k-points, spin-polarised): from 21 s (bands at 20 k-points) to 2.1 min (bands at 320 k-points) on 16 vCPUs (AMD EPYC), summing to 5.5 min.", "BoltzTraP2, band interpolation and Boltzmann transport (24 atoms, 10 bands, 370 irreducible k-points): 7 s on 4 vCPUs (Intel Xeon).", "Together these used 89 vCPU-minutes."]}}